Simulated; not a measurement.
{"formula": "NaV5Te8", "space_group": "Cm", "property": "magnetic ground state among collinear orders", "method": {"name": "r²SCAN+rVV10", "program": "dft", "known_error": "On insulators without a U in our tests, it told rightly whether a magnet has a net moment or is an antiferromagnet in 124 of 135, missed measured ordered moments by 0.4 μB on average, and gave an order to 9 of 22 that really have none. Its competing phases and elements may have used any of our builds. Put on one zero, their energies agreed within 0.13 meV per atom in nine of ten, but about one magnetic run in fifty ended in another state."}, "notes": ["The moments are spins alone, and a site's is that within a sphere whose radius is about 0.4 of its atom's shortest bond.", "A label such as V1 counts that element's sites, in the structure's order.", "The values with spin–orbit coupling rest on a further run, with no atom moved and the spins started along c. All the others leave it out."], "caution": "Some of these results are doubtful; see the notes after them.", "values": {"magnetic_order": "antiferromagnetic", "kind_of_order_is_decided_in_this_method": true, "net_moment_μB_per_formula_unit": 0.0, "site_moments_μB": {"V1": [2.07, -2.07], "V2": [2.03, -2.03], "V3": [2.03, -2.03], "V4": [1.92, -1.92], "V5": [2.14, -2.14], "Te1": [0.12, -0.12], "Te2": [0.03, -0.03], "Te3": [0.15, -0.15], "Te4": [0.14, -0.14], "Te5": [0.15, -0.15], "Te6": [0.13, -0.13], "Te7": [0.14, -0.14], "Te8": [0.1, -0.1]}, "with_spin_orbit": {"sizes_of_spin_moments_μB": {"V": {"from": 1.94, "to": 2.14}}}, "without_it_on_the_same_k_points": {"sizes_of_spin_moments_μB": {"V": {"from": 1.92, "to": 2.14}}}, "list_of_orders": [{"order": "the ground state's order (spins opposed in none of the V1–V2 pairs at 3.21 Å, all of the V4–V5 pairs at 3.50 Å, none of the V1–V5 pairs at 4.38 Å, none of the V2–V3 pairs at 5.06 Å and all of the V4–V5 pairs at 5.25 Å)", "energy_meV_per_magnetic_atom": -1.0}, {"order": "parallel spins", "energy_meV_per_magnetic_atom": 0}, {"order": "spins opposed in none of the V1–V2 pairs at 3.21 Å, all of the V4–V5 pairs at 3.50 Å, all of the V1–V5 pairs at 4.38 Å, none of the V2–V3 pairs at 5.06 Å and all of the V4–V5 pairs at 5.25 Å", "energy_meV_per_magnetic_atom": 5.0}, {"order": "spins opposed in all of the V1–V2 pairs at 3.21 Å, all of the V4–V5 pairs at 3.50 Å, none of the V1–V5 pairs at 4.38 Å, all of the V2–V3 pairs at 5.06 Å and all of the V4–V5 pairs at 5.25 Å", "energy_meV_per_magnetic_atom": 8.6}]}, "structure": {"cell": {"a": 20.561, "b": 3.939, "c": 9.322, "beta": 106.99}, "sites": [["Na", "2a", 0, 0, 0], ["V", "2a", 0.1331, 0, 0.4754], ["V", "2a", 0.1809, 0, 0.8335], ["V", "2a", 0.4617, 0, 0.4986], ["V", "2a", 0.7588, 0, 0.1387], ["V", "2a", 0.8287, 0, 0.5159], ["Te", "2a", 0.0476, 0, 0.6455], ["Te", "2a", 0.2383, 0, 0.3385], ["Te", "2a", 0.3088, 0, 0.9988], ["Te", "2a", 0.397, 0, 0.7086], ["Te", "2a", 0.5513, 0, 0.3075], ["Te", "2a", 0.6313, 0, 0.9814], ["Te", "2a", 0.7184, 0, 0.6536], ["Te", "2a", 0.8975, 0, 0.3128]], "relaxed_in": "r²SCAN+rVV10", "starting_structure": "a calculated one from the Alexandria database"}, "ground_state": {"method": "r²SCAN+rVV10", "program": "dft", "energy_above_hull_meV_per_atom": 43}, "notes_on_the_results": {"notes": ["By their coarse meshes of k-points, the list's energies can be several meV off.", "Spins are parallel out to 3.19 Å, and opposed in all of the V4–V5 pairs at 3.39 Å and in none of the V3–V5 pairs at 3.41 Å. The spins form (001) layers 2.7 to 3.2 Å apart, three up and three down.", "This is the lowest state found from 42 collinear starts. The list's distances and energies, per V, are from rougher runs with fewer k-points, on the structure relaxed from parallel spins. With the two compared states relaxed and with the full k-points, this state lies 3.7 meV per V below parallel spins. The list leaves out further states, from +9.2 up.", "Calculated moments can open a gap as narrow as this crystal's in one that is really a metal, as r²SCAN's do in TaSe₂, though a real gap may also be wider."]}}